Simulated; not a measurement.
{"material": "amorphous Sb₄₇Se₃₃Te₂₀", "family": "selector and phase-change alloys", "design": {"base": "Sb", "second": "Te", "second_percent": 20, "third": "Se", "third_percent": 33, "fourth": null, "fourth_percent": 0}, "nominal_atomic_percent": {"Sb": 47.0, "Se": 33.0, "Te": 20.0}, "method": "One cell of this glass, which learned potentials quenched from the melt and DFT then relaxed. One cell's values scatter about the glass's. The melts were cooled under a load, which was chosen to bring six trial glasses near their measured densities. So fast a quench leaves more disorder than a real glass has, and the composition may really crystallise or unmix. VASP then calculated the cells in r²SCAN+rVV10 at one k-point, without spin. A cell counts as relaxed if no force is over 0.15 eV/Å. A learned potential proposes how the ions follow a strain or a field, and directions in which it slides are pinned. That can leave one cell's modulus a fifth too high. The moduli are Voigt's averages, an upper bound. Neighbours are counted within 0.4 Å of the sum of their covalent radii but not across four-membered rings, and their means are over the atoms. The mean bond length averages each kind of bond's median. The formation energy is from the elements' crystals and molecules, whose runs had their own cutoff and k-meshes, with no correction. The electrons' responses are plain r²SCAN's. The spectrum is of independent electrons on a finer mesh, with the empty bands raised by HSE06's shift. Tauc's line is fitted where α is 100,000 to 400,000 per cm. The index is at 1550 nm, from that spectrum alone. The index leaves out the defects' absorption, below the Tauc gap or under 0.25 eV in r²SCAN. A nearly gapless cell's index can be a fifth from the others'.", "check_against_measurements": {"summary": "Against measurements on chalcogenide films and glasses, this method's mean error, and its root-mean-square error in a change, were: density 3% low and 4% (32 cases, and 1 with no value); Young's modulus 14% low and 20% (32 cases); index 7% high and 11% (18 cases); dielectric constant κ 4% high and 24% (8 cases, and 2 with no value); Tauc gap 22% low and 29% (27 cases). Over amorphous materials of all sorts, they were 1% high and 2% for 50 bond lengths, and 1% high and 13% for 53 coordination numbers. Between like materials the Tauc gap did no better than predicting no change. There were too few cases to judge dielectric constant κ. No formation energy or thermal conductivity was compared.", "properties": {"density": {"bar": "met", "least_change_taken_as_resolved": "10%"}, "Young's modulus": {"bar": "missed, with an error in a change of 20%, against a bar of 13% and 44% for predicting no change", "least_change_taken_as_resolved": "22%"}, "refractive index": {"bar": "missed, with an error in a change of 11%, against a bar of 3.5% and 22% for predicting no change", "least_change_taken_as_resolved": "13%"}, "mean bond length": {"bar": "missed, with an error in a change of 2.7% among films, against a bar of 2% and 22% for predicting no change", "least_change_taken_as_resolved": "4%"}, "mean coordination number": {"bar": "missed, with an error in a change of 13% (15% among films), against a bar of 10% and 69% for predicting no change", "least_change_taken_as_resolved": "17%"}}, "failed": {"Tauc gap, between like materials": "an error in a change of 29%, against a bar of 9% and 24% for predicting no change"}}, "atoms_in_the_cell": {"Sb": 48, "Se": 34, "Te": 20}, "density_g_per_cm3": 5.534, "youngs_modulus_gpa": 16.841, "mean_coordination": 2.686, "mean_bond_length_angstrom": 2.768, "formation_energy_ev_per_atom": -0.092, "bulk_modulus_gpa": 16.773, "shear_modulus_gpa": 6.319, "failures": [], "structure_from_the_learned_potential": {"cubic_cell_side_angstrom": 14.783, "positions_angstrom": {"Sb": [[7.78, 9.711, 13.733], [13.839, 7.259, 10.425], [2.832, 8.844, 2.994], [0.063, 8.149, 5.747], [6.139, 11.432, 10.045], [9.1, 4.127, 7.109], [13.678, 11.465, 10.157], [1.973, 5.888, 5.736], [8.818, 7.734, 6.293], [6.658, 7.557, 10.186], [2.49, 9.618, 10.843], [8.313, 6.275, 0.617], [10.235, 10.375, 0.341], [9.497, 2.864, 2.788], [9.851, 13.075, 9.565], [3.822, 12.212, 13.67], [7.146, 0.617, 14.377], [10.264, 9.092, 10.569], [1.178, 12.299, 5.948], [13.244, 4.925, 7.3], [8.348, 0.017, 11.802], [4.572, 13.883, 2.858], [6.968, 2.139, 6.651], [14.71, 13.461, 8.367], [3.618, 7.877, 14.131], [3.148, 5.576, 10.816], [10.744, 1.196, 12.86], [5.477, 10.243, 5.71], [10.748, 7.734, 1.297], [12.388, 1.367, 5.612], [12.036, 9.678, 3.95], [10.133, 2.166, 9.058], [2.234, 13.642, 10.148], [4.869, 1.519, 12.806], [1.979, 2.612, 8.983], [8.112, 4.199, 11.762], [11.604, 6.698, 13.508], [8.03, 11.045, 2.245], [14.307, 3.739, 12.062], [13.27, 2.173, 14.388], [13.727, 5.31, 2.427], [5.534, 3.6, 3.423], [12.609, 12.726, 13.672], [2.896, 1.195, 5.538], [1.207, 5.143, 14.061], [5.216, 5.816, 12.876], [10.746, 13.21, 3.831], [0.312, 14.037, 1.974]], "Se": [[5.374, 11.001, 3.26], [1.477, 2.079, 11.514], [10.542, 13.957, 14.579], [8.698, 2.716, 14.544], [4.775, 9.538, 12.49], [7.34, 1.929, 10.384], [14.218, 6.79, 0.293], [6.673, 8.258, 0.912], [3.414, 1.594, 2.92], [3.471, 14.78, 14.417], [5.26, 13.27, 11.713], [12.367, 7.423, 5.254], [7.969, 9.049, 8.44], [1.452, 11.673, 12.343], [7.179, 1.569, 4.104], [2.438, 12.459, 2.196], [10.593, 3.78, 11.064], [3.464, 0.526, 8.455], [9.022, 6.894, 12.625], [3.027, 9.257, 5.569], [4.264, 3.716, 9.41], [6.808, 11.911, 0.043], [11.678, 6.852, 9.145], [0.608, 14.703, 5.108], [0.157, 9.337, 9.122], [10.889, 3.524, 5.115], [0.236, 8.773, 3.222], [7.329, 5.194, 9.377], [9.083, 11.425, 11.476], [5.109, 3.905, 5.976], [4.4, 13.84, 5.457], [0.554, 5.712, 8.637], [1.438, 7.739, 12.642], [8.364, 13.543, 2.863]], "Te": [[12.031, 0.701, 2.721], [3.513, 11.522, 8.716], [0.573, 3.18, 1.431], [2.937, 5.956, 3.012], [8.12, 5.313, 3.487], [12.992, 2.407, 8.577], [10.135, 14.545, 6.354], [4.385, 3.718, 14.547], [7.269, 13.08, 8.124], [0.265, 3.683, 5.302], [9.48, 10.298, 5.192], [0.064, 14.535, 13.855], [4.07, 7.538, 8.944], [13.546, 11.745, 1.491], [6.244, 7.572, 5.231], [13.199, 11.709, 5.705], [12.457, 9.231, 12.489], [12.452, 14.478, 10.979], [11.415, 10.762, 8.517], [11.425, 4.29, 1.081]]}}, "structure_relaxed_by_dft": {"cubic_cell_side_angstrom": 14.926, "positions_angstrom": {"Sb": [[7.784, 9.831, 13.886], [13.896, 7.476, 10.492], [3.138, 8.914, 3.159], [0.399, 8.028, 5.895], [6.499, 11.552, 10.443], [9.25, 4.046, 6.83], [13.843, 11.64, 10.327], [2.17, 5.699, 5.855], [9.148, 7.855, 6.404], [6.808, 7.764, 10.18], [2.552, 9.735, 10.976], [8.427, 6.305, 0.42], [10.251, 10.438, 0.349], [9.317, 2.75, 2.383], [9.855, 13.441, 9.768], [3.868, 12.183, 13.967], [7.021, 0.483, 14.478], [10.415, 9.318, 10.69], [1.313, 12.471, 6.247], [13.218, 4.961, 7.229], [8.378, 0.317, 11.896], [4.497, 13.956, 2.953], [7.174, 1.96, 6.433], [0.07, 13.67, 8.625], [3.722, 7.867, 14.272], [3.191, 5.77, 10.752], [10.85, 1.415, 12.872], [5.638, 10.347, 5.97], [10.802, 7.789, 1.173], [12.555, 1.342, 5.678], [12.698, 9.663, 3.959], [10.228, 2.258, 8.978], [2.346, 13.783, 10.4], [4.717, 1.309, 12.901], [2.012, 2.637, 9.111], [8.184, 4.383, 11.672], [11.706, 6.824, 13.521], [8.162, 10.894, 2.407], [14.626, 3.866, 12.256], [13.514, 2.133, 14.395], [13.156, 5.162, 2.193], [5.58, 3.514, 3.317], [12.564, 12.984, 13.805], [2.881, 1.239, 5.58], [1.174, 5.29, 14.41], [5.173, 5.728, 12.91], [11.024, 13.244, 3.889], [0.286, 14.108, 2.095]], "Se": [[5.534, 11.308, 3.613], [1.459, 2.053, 11.618], [10.633, 14.431, 14.73], [7.506, 2.877, 0.413], [4.79, 9.56, 12.569], [7.276, 2.146, 10.449], [14.102, 6.809, 0.367], [6.72, 8.239, 0.814], [3.336, 1.571, 2.961], [3.443, 14.749, 14.685], [5.429, 13.285, 12.126], [12.854, 7.361, 5.289], [8.223, 9.233, 8.484], [1.539, 11.724, 12.484], [7.224, 1.412, 3.885], [2.394, 12.472, 2.299], [10.659, 3.956, 10.918], [3.435, 0.539, 8.549], [9.094, 7.136, 12.637], [3.185, 9.438, 5.702], [4.286, 3.806, 9.498], [6.756, 11.851, 0.304], [11.665, 7.293, 9.257], [0.654, 14.755, 5.162], [0.073, 9.557, 9.214], [11.121, 3.505, 5.073], [0.568, 8.54, 3.295], [7.478, 5.418, 9.365], [9.055, 11.808, 11.689], [5.278, 3.736, 5.907], [4.403, 14.049, 5.567], [0.332, 5.986, 8.521], [1.475, 7.661, 12.932], [8.703, 13.437, 2.811]], "Te": [[12.248, 0.655, 2.852], [3.685, 11.63, 9.069], [0.235, 3.169, 1.605], [3.247, 5.956, 3.21], [8.221, 5.25, 3.299], [13.058, 2.475, 8.699], [10.321, 14.67, 6.39], [3.958, 3.657, 14.402], [7.193, 13.321, 8.432], [0.096, 3.861, 5.25], [10.053, 10.261, 5.135], [0.064, 14.568, 14.056], [4.238, 7.7, 8.916], [13.393, 11.94, 1.546], [6.611, 7.758, 5.247], [13.551, 11.648, 5.853], [12.622, 9.414, 12.607], [12.479, 14.778, 11.14], [11.521, 11.142, 8.726], [11.168, 4.098, 0.408]]}}, "run_times": ["melt and quench on a learned NEP in LAMMPS, and an anneal on PET-MAD-S 1.6, 6 runs (98 to 102 atoms): 915 to 1,440 s each on 4 vCPUs (AMD EPYC).", "r²SCAN+rVV10 relaxation in VASP, 6 runs (98 to 102 atoms): 605 to 1,037 s each on 16 vCPUs (AMD EPYC, Intel Xeon).", "r²SCAN response to a field in VASP, with no result, 2 runs: 127 to 3,669 s each on 16 vCPUs (AMD EPYC, Intel Xeon).", "r²SCAN+rVV10 elastic constants in VASP, 6 runs (98 to 102 atoms): 851 to 1,386 s each on 16 vCPUs (AMD EPYC, Intel Xeon).", "HSE06 levels in VASP, 4 runs (98 to 102 atoms): 138 to 264 s each on 16 vCPUs (AMD EPYC, Intel Xeon).", "r²SCAN optical spectrum in VASP, 4 runs (98 to 102 atoms): 534 to 651 s each on 16 vCPUs (AMD EPYC, Intel Xeon).", "r²SCAN response to a field in VASP, 2 runs (98 to 102 atoms): 2,165 to 4,130 s each on 16 vCPUs (AMD EPYC).", "r²SCAN+rVV10 force constants in VASP, 2 runs (98 to 102 atoms): 516 to 701 s each on 16 vCPUs (AMD EPYC, Intel Xeon)."]}